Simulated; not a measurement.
{"formula": "RbTl3I4", "space_group": "Cmmm", "property": "refractive index and optical absorption", "method": {"name": "r²SCAN+rVV10 by independent particles, moved to HSE06's gap, without excitons, local fields, phonons or spin–orbit coupling", "program": "dft", "known_error": "In our tests on 54 crystals with direct gaps over 1.2 eV, it missed the refractive index measured below the gap by 3% on average, while Abbe numbers were about a quarter too high, and absorption near the edge was often only half the measured."}, "notes": ["If p, d or f levels of Tl and I form a band edge, spin–orbit coupling mixes them, which can shrink the spread between polarisations.", "The onsets share the error of HSE06's gap. In our tests on ten halides of Tl or Pb, HSE06 without spin–orbit coupling missed the measured gap by 0.3 eV on average, either way.", "In our tests on five halides of Tl or Pb, HSE06's gap with the coupling was 0.4 to 1.0 eV narrower than the measured one.", "Coordinates of k are in the reciprocal axes of the conventional cell.", "The remaining notes are on the crystal's structure and ground state.", "Without spin–orbit coupling, the gap in r²SCAN+rVV10 of a halide of Tl or Pb is typically about 10% too narrow.", "With spin–orbit coupling a gap in r²SCAN+rVV10 is usually too narrow, so it needn't be nearer the real one than the gap without."], "caution": "Some of these results are doubtful; see the notes after them.", "values": {"refractive_index_at_long_wavelengths": 2.19, "electronic_permittivity": 4.78, "refractive_index_at_589_nm": 2.33, "refractive_index_at_589_nm_by_polarisation": {"along a": 2.32, "along b": 2.33, "along c": 2.33}, "birefringence_at_long_wavelengths": 0.004, "birefringence_at_589_nm": 0.006, "abbe_number": 11, "onset_of_direct_absorption_at_1_per_μm_eV": 3.11, "onset_above_band_gap_eV": 0.18, "onset_of_direct_absorption_at_10_per_μm_eV": 3.77, "direct_absorption_at_589_nm_per_μm": 0, "efficiency_of_an_ideal_solar_cell_0.5_μm_thick_by_direct_absorption_percent": 3.8}, "structure": {"cell": {"a": 9.972, "b": 14.081, "c": 4.973}, "sites": [["Rb", "2a", 0, 0, 0], ["Tl", "2b", 0.5, 0, 0], ["Tl", "4f", 0.25, 0.25, 0.5], ["I", "4h", 0.2572, 0, 0.5], ["I", "4i", 0, 0.2534, 0]], "relaxed_in": "r²SCAN+rVV10", "starting_structure": "a calculated one from the Alexandria database"}, "ground_state": {"method": "r²SCAN+rVV10", "program": "dft", "energy_above_hull_meV_per_atom": 21, "magnetic_order": "none"}, "notes_on_the_results": {"notes": ["Every transition is moved up by 0.34 eV, which makes the least direct gap 2.93 eV, as in HSE06. That is also its band gap.", "The transition across r²SCAN+rVV10's least direct gap, at the zone-boundary point k = (0, 1, 0.5), is allowed: its Kane energy 2|p|²/m is 1.14 eV, as a mean over polarisations (0.00 along a, 0.00 along b and 3.4 along c).", "Some polarisation reaches 1 per μm at 3.02 eV, and at 3.23 eV all of them do, a spread of 0.21 eV. By axis, it is first reached at 3.02 eV along a, 3.23 eV along b and 3.02 eV along c.", "Up to 10 eV, the mean ε₂, smoothed by 0.1 eV, has peaks of 10 at 4.8 eV, 8.8 at 5.5 eV and 3.0 at 8.6 eV.", "Sunlight (AM1.5G) offers 2.3 mA/cm² above the band gap of 2.93 eV, of which a film 500 nm thick on a mirror, with no reflection at its front, absorbs 1.6. With only the radiative loss of a perfect absorber with that gap, a film's efficiency would be 3.8%.", "Spin–orbit coupling, which is left out, narrows the least direct gap by 0.49 eV, and may move the onsets by as much. The Abbe number would be lower, with the edge so near to blue light. A solar cell's efficiency could be far from this one."]}, "run_times": {"this_property": ["HSE06 single point with band energies (8 atoms, 45 k-points, bands at 4 k-points): 28 s on 16 vCPUs (Intel Xeon).", "r²SCAN+rVV10 single point with independent-particle optics (8 atoms, 54 k-points, 116 bands, k·p interpolation between the k-points): 59 s on 4 vCPUs (Intel Xeon).", "r²SCAN+rVV10 single point with independent-particle optics (8 atoms, 54 k-points, 1 k-point for the optics, 23 empty bands): 27 s on 4 vCPUs (Intel Xeon).", "Together these used 13 vCPU-minutes."]}}